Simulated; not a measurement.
{"formula": "Bi", "space_group": "C2/m", "property": "optical response and colour of a metal", "method": {"name": "r²SCAN+rVV10", "program": "dft", "known_error": "In our tests on 21 metals, its reflectance near 633 nm missed the measured one by 4 percentage points in the median, but by 19 to 28 in copper, TiN and AuAl₂, and in an earlier test by 38 in VN."}, "notes": ["The spectrum is that of independent particles, without local fields or spin–orbit coupling. The free electrons' damping isn't calculated, but taken as 0.1 eV. The transitions between bands are smeared by 0.1 eV, and their lifetimes, which would smooth peaks and dips, are left out.", "A reflectance is a flat surface's at normal incidence, and the colour is that of its mirror reflection in daylight. They and ε are means over polarisations. The film is free-standing and has that mean ε, and the sunlight is AM1.5G. The sphere is far smaller than the wavelength, and a value for a range is a mean over photon energy.", "The lowest plasmon is taken as the first energy at which ε₁ rises through zero with an ε₂ under 2, or under 5 if that zero is sharp. The strongest peak of energy loss can lie far higher. Over 8 eV ε₁ often grazes zero, so the plasmon can be many eV wide, and another zero could have counted. Its energy hasn't been tested against measurement."], "caution": "The crystal's structure or ground state is in some doubt; see the notes after the results.", "values": {"unscreened_plasma_energy_of_free_electrons_eV": 9.02, "least_unscreened_plasma_energy_over_polarisations_eV": 7.26, "polarisation_of_plasmon_and_onset": "in the direction in which the crystal conducts best", "lowest_plasmon_eV": 14.91, "interband_onset_eV": null, "reflectance_percent": {"450 nm": 75, "550 nm": 79, "633 nm": 79, "650 nm": 78}, "permittivity_at_633_nm": {"ε1": -23, "ε2": 19}, "interband_ε2": {"0.5 eV": 34, "0.75 eV": 22, "1 eV": 18, "1.25 eV": 16, "1.5 eV": 17, "2 eV": 17, "3 eV": 7.9, "5 eV": 3.6}, "plasmonic_quality_−ε1/ε2_at_633_nm": 1.2, "colour_CIELAB": {"L*": 91, "a*": -1, "b*": 3, "C*": 3}, "sunlight_absorbed_by_an_opaque_piece_percent": 19, "daylight_through_a_10_nm_film_percent": 21, "width_of_hyperbolic_range_eV": 0.0, "absorption_of_a_small_sphere_in_water_um2_per_um3": {"400 to 700 nm": 11, "700 to 1350 nm": 2.5}, "mean_interband_ε2_from_800_to_2500_nm": 20}, "structure": {"cell": {"a": 6.79, "b": 6.233, "c": 3.318, "beta": 109.23}, "sites": [["Bi", "4i", 0.2411, 0, 0.1223]], "relaxed_in": "r²SCAN+rVV10", "starting_structure": "a calculated one from the Materials Project"}, "ground_state": {"method": "r²SCAN+rVV10", "program": "dft", "energy_above_hull_meV_per_atom": 66, "magnetic_order": "none"}, "notes_on_the_results": {"notes": ["The free electrons' plasma energy is 9.02 eV (10.2 along b, 9.4 at 3° from c and 7.3 nearly perpendicular to the bc plane). The plasmon is given for light polarised in the direction in which the crystal conducts best. That polarisation's ε₁ first rises through zero at 4.19 eV, but with an ε₂ of 5.4 that is too damped to count as a plasmon. The lowest zero that is sharp, or has little loss, is the plasmon at 14.91 eV.", "Up to 8 eV, the mean ε₂ of the transitions between bands has local peaks of 23 at 1.7 eV and 3.3 at 6.3 eV. For light polarised in the direction in which the crystal conducts best, the ε₂ of the transitions between bands is already over 1 at 0.3 eV, the lowest energy that is looked at, so no onset is given. A clear window, in which it stays under 1 just above the plasmon, is looked for only where the plasmon lies under 5 eV.", "At 633 nm, by axis, ε is −30 + 9.5i along b, −26 + 25i at 7° from c and −13 + 23i nearly perpendicular to the bc plane. Depending on the polarisation, the reflectance runs from 69 to 90%, a contrast of 21 points.", "Between 0.5 and 5 eV, a small sphere of it in water absorbs with its most prominent peak at 3.94 eV, where its cross-section for each volume is 65 μm² per μm³ and ε is −2.8 + 3.4i for the polarisation that absorbs most. By 5 eV that cross-section has risen further, to 113. The sphere's plasmon needs ε₁ near −3.5 and a small ε₂.", "From 4.20 eV to 4.28 eV, ε₁ is negative for one polarisation and positive for another. But to count as hyperbolic it has to be larger in size than ε₂ in both, and no such range is 0.05 eV wide. Within that stretch it comes nearest at 4.24 eV, where ε is −9.9 + 8.7i at 26° from a and 0.13 + 6.2i along b.", "The remaining notes are on the crystal's structure and ground state.", "Started from a learned potential's guess instead, DFT relaxes the crystal into another form, with space group Pm-3m and 33.80 Å³ per atom, which is 13 meV per atom lower.", "Another structure of this formula, a measured one (COD 9009658) in space group R-3m, lies 66 meV per atom below the crystal."]}, "run_times": {"this_property": ["r²SCAN+rVV10 single point with independent-particle optics (2 atoms, 1,008 k-points, 19 empty bands): 11 min on 4 vCPUs (AMD EPYC)."]}}